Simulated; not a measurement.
{"formula": "BaOs2O6", "space_group": "P-31m", "property": "refractive index and optical absorption", "method": {"name": "r²SCAN by independent particles, moved to HSE06's gap, without excitons, local fields, phonons or spin–orbit coupling", "program": "dft", "known_error": "We have no test on magnets, and in our tests on 54 other crystals with direct gaps over 1.2 eV, it missed the refractive index measured below the gap by 3% on average."}, "notes": ["Spin–orbit coupling, which is left out, may change the gap and this spectrum.", "The onsets share the error of HSE06's gap. In our one test on a magnet of a 4d or 5d metal HSE06's gap was about 2 eV wider than the measured one, and in 44 magnetic insulators of 3d metals it missed by 0.7 eV on average.", "Coordinates of k are in the reciprocal axes of the conventional cell.", "The remaining notes are on the crystal's structure and ground state.", "The magnetic orders were compared without spin–orbit coupling, which is strong on Os, and can change which is lowest.", "r²SCAN can choose the wrong magnetic order, or give one to a crystal that really has none."], "caution": "Some of these results are doubtful; see the notes after them.", "structure": {"cell": {"a": 5.313, "c": 5.614}, "sites": [["Ba", "1a", 0, 0, 0], ["Os", "2d", "1/3", "2/3", 0.5], ["O", "6k", 0.3828, 0, 0.3134]], "relaxed_in": "r²SCAN", "starting_structure": "a calculated one, made by putting other elements into a structure from the Materials Project or the Crystallography Open Database and relaxing it with the learned potential PET-OMat"}, "values": {"refractive_index_at_long_wavelengths": 2.42, "electronic_permittivity": 5.86, "refractive_index_at_589_nm": 2.81, "refractive_index_at_589_nm_by_polarisation": {"across c": 3.08, "along c": 2.17}, "birefringence_at_long_wavelengths": 0.548, "birefringence_at_589_nm": 0.908, "abbe_number": null, "onset_of_direct_absorption_at_1_per_μm_eV": 2.51, "onset_above_band_gap_eV": 0.36, "onset_of_direct_absorption_at_10_per_μm_eV": 2.69, "direct_absorption_at_589_nm_per_μm": 0, "efficiency_of_an_ideal_solar_cell_0.5_μm_thick_by_direct_absorption_percent": 11.3}, "ground_state": {"method": "r²SCAN", "program": "dft", "energy_above_hull_meV_per_atom": 36, "magnetic_order": "antiferromagnetic"}, "notes_on_the_results": {"notes": ["Every transition is moved up by 1.27 eV, which makes the least direct gap 2.34 eV, as in HSE06. The band gap in HSE06 is 2.14 eV, and without phonons nothing is absorbed between the two.", "The transition across r²SCAN's least direct gap, at a point near k = (0.66, −0.32, 0.03), is weak: its Kane energy 2|p|²/m is 0.02 eV, as a mean over polarisations (0.00 across c and 0.05 along c). No transition at that point up to 3.0 eV higher has a mean Kane energy of 1 eV.", "Some polarisation reaches 1 per μm at 2.37 eV, and at 2.59 eV all of them do, a spread of 0.22 eV. By axis, it is first reached at 2.59 eV across c and 2.37 eV along c.", "Up to 9 eV, the mean ε₂, smoothed by 0.1 eV, has peaks of 18 at 3.0 eV and 5.1 at 5.7 eV.", "The mean index rises by 0.7282 from 656 to 486 nm, for an Abbe number of 2.5, which doesn't count, since the crystal absorbs at or near those wavelengths.", "Sunlight (AM1.5G) offers 11.7 mA/cm² above the band gap of 2.14 eV, of which a film 500 nm thick on a mirror, with no reflection at its front, absorbs 6.7 by direct transitions. With only the radiative loss of a perfect absorber with that gap, a film's efficiency would be 11.3%. That is as uncertain as the absorption near the edge.", "The shift exceeds the gap that it corrects, so the strength of the absorption near the edge is uncertain. Where that absorption is strong, the index is uncertain too, even at long wavelengths. In a magnet one shift for all transitions is crude, and those within an ion's own shell, which colour many such crystals, are missing. If p, d or f levels of Os form a band edge, spin–orbit coupling mixes them, which can brighten a weak or forbidden transition, though not one that parity forbids, and can shrink the spread between polarisations.", "The remaining notes are on the crystal's structure and ground state.", "The crystal lies 36 meV per atom above another structure of this formula, one built by analogy with a form of KOs₂O₆, in space group P-1.", "Without a U, the gap in r²SCAN of a compound with moments on an open d shell can be several times too narrow."]}, "run_times": {"this_property": ["HSE06 single point with band energies (9 atoms, 4×4×4 k-mesh, bands at 5 k-points, spin-polarised): 22 s on 16 vCPUs (AMD EPYC).", "r²SCAN single point with independent-particle optics, 2 runs (9 atoms, 300 k-points, spin-polarised): 26 s (1 k-point for the optics, 28 empty bands) and 2.5 min (45 empty bands, k·p interpolation between the k-points) on 16 vCPUs (AMD EPYC).", "Together these used 54 vCPU-minutes."]}}